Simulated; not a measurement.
{"formula": "Li3Y2BiSe6", "space_group": "C2/m", "property": "Bader charges", "method": {"name": "r²SCAN, with Bader's analysis of the density", "program": "our DFT code", "known_error": "In our tests on over 100 crystals, our DFT code's and VASP's mean charges of an element differed by 0.01 e in the median, and by about 0.3 e at most, in perchlorates, where our DFT code's match a calculation with all the electrons."}, "notes": ["A Bader charge is not an oxidation state: in a salt it's usually smaller, and in an alloy it also counts how the atoms share the space.", "Our own script averages the atoms' charges, and gives any maximum of the density on a bond between two like atoms of a non-metal or metalloid to those atoms.", "The values leave out spin–orbit coupling.", "The remaining notes are on the crystal's structure and ground state.", "Without spin–orbit coupling, the gap in r²SCAN of a compound of Pb, Bi or Po can be far wider than the real one, as it is in PbTe and Bi₂Te₃.", "With spin–orbit coupling a gap in r²SCAN is usually too narrow, so it needn't be nearer the real one than the gap without."], "values": {"mean_charges_e": {"Li": 0.91, "Y": 1.97, "Bi": 1.2, "Se": -1.31}, "mean_basin_volumes_Å3": {"Li": 4.1, "Y": 15.1, "Bi": 22.6, "Se": 36.4}}, "structure": {"cell": {"a": 7.082, "b": 12.271, "c": 6.935, "beta": 109.9}, "sites": [["Li", "2a", 0, 0, 0], ["Li", "4g", 0, 0.3404, 0], ["Y", "4h", 0, 0.1674, 0.5], ["Bi", "2d", 0, 0.5, 0.5], ["Se", "4i", 0.2453, 0, 0.7548], ["Se", "8j", 0.2454, 0.1696, 0.2454]], "relaxed_in": "r²SCAN", "starting_structure": "a calculated one from the Alexandria database"}, "ground_state": {"method": "r²SCAN", "program": "our DFT code", "energy_above_hull_meV_per_atom": 4, "magnetic_order": "none"}, "run_times": {"this_property": ["Our DFT code, r²SCAN single point with Bader charges (12 atoms, 135 k-points): 47 s on 4 vCPUs (Intel Xeon)."]}}